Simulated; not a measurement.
{"title": "A matched pair for the selective deposition of TiO₂: Ti(NMe₂)₄, with SiMe₃(NMe₂) as the inhibitor, on Ru(0001) and on Si₃N₄", "precursor": "Ti(NMe₂)₄ [tetrakis(dimethylamido)titanium]", "inhibitor": "SiMe₃(NMe₂) [(dimethylamino)trimethylsilane]", "co-reactant": "H₂O [water]", "series": ["Selective deposition: each precursor, after SiMe₃(NMe₂) [(dimethylamino)trimethylsilane], on two surfaces. The first is bare Ru(0001), and the second is amorphous Si₃N₄ with 4.3 NH₂ and 4.3 NH per nm²", "Selective deposition: Ti(NMe₂)₄ [tetrakis(dimethylamido)titanium], after each inhibitor, on two surfaces. The first is bare Ru(0001), and the second is amorphous Si₃N₄ with 4.3 NH₂ and 4.3 NH per nm²"], "method": "Plane-wave PAW DFT, on periodic slabs. Learned potentials quenched any glass and proposed the poses and paths, and r²SCAN+rVV10 refined the lowest, so it gives the structures, bond lengths and charges. The other functionals' energies are single points on those structures, with hybrids only where the slab has a gap. A lower pose or path may exist, and only a few sorts of first reaction were searched. On a layer those were up to three sorts at what is left of the surface, and one attack on the inhibitor.", "known_errors": "Such calculations failed our test of whether they predict a measured selectivity. A kinetic rule, which we fixed beforehand, turned their energies into a call of growth on one surface, on the other, or with no selectivity. It was right for 22 of 50 published cases (44%), where always saying “no selectivity” is right for 25. Of the 25 selective cases it got 6 and had 3 backwards, and it called 9 of the other 25 selective. Where all the functionals agreed it was right for 19 of 38. On 24 further cases it got 11, as does that same guess. This tests the slabs, the energies and that rule together, and says nothing of any one energy's accuracy. The simpler comparisons of rates that are given here weren't tested themselves, and neither they nor the methods' agreement should be read as a forecast of whether or where a film grows. Each surface is one small, ideal patch, which is taken to stay as it is. A rate is that of the most reactive site that was found, however scarce, so a face with few such sites can seem as reactive as one with many. Steps, grain boundaries, dirt, later reactions, the precursor's decomposition in the gas and the growth of nuclei are left out, so a ratio of first steps' rates isn't a film's selectivity. This method's transition states missed our check against measurements: r²SCAN+rVV10 put 18 of 19, mostly of small molecules on silicon and metals, lower against the gas than experiments do, and was off by 0.38 eV on average (76% of their mean size, or 3.7 decades in a rate at 250 °C), and rev-vdW-DF2 by 0.30 eV (59%). A second check judged r²SCAN+rVV10's mean errors by pass marks that we fixed beforehand. Its measurements are mostly of small molecules, and its desorptions mostly of weakly bound ones, near 200 K. The 55 free-energy barriers to desorption from metals were 22% off, mostly too high, which passes, but is no better than guessing one value for all (rev-vdW-DF2 was 30% off, mostly too low, and misses). Without Au and Ag r²SCAN+rVV10's error is 32%, which would miss. The 31 on bare oxides and graphite were 18% off, which passes (rev-vdW-DF2 was 29% off, and misses). The 20 prefactors of desorption were 1.5 decades off, mostly too high, which only just passes, but is no better than guessing one value for all. The 16 free-energy barriers to a first reaction on metals were 26% off, mostly too low, which misses (rev-vdW-DF2 was 26% off, mostly too low, and misses). The 14 free-energy barriers to a layer's decomposition on metals were 51% off, mostly too high, which misses, and is no better than guessing one value for all (rev-vdW-DF2 was 50% off, and misses). The worst was four times too high, in a perfect layer that left its fragments no free site, and 3 more layers gave no value. The 10 chances that a precursor reacts at a collision were 4.2 decades off, too high in 8, which misses, and is no better than guessing one value for all (rev-vdW-DF2 was 4.0 decades off, too high in 8, and misses). About half of those references are our estimates from the dose that saturates a face, whereas the calculation is for its best site. The 12 chances that H₂ or CH₄ reacts at a collision with a metal were 1.6 decades off, too high in 12, which passes (rev-vdW-DF2 was 1.0 decades off, too high in 10, and passes). The 43 full layers' densities were 27% off, which misses. On metals the outcome was right for 42 of 43 molecules that react on heating, and 18 of 27 that leave whole, which misses. Another 5 of its slowest cases hadn't ended. No rate was checked for a precursor of Mo, Ru or Hf, on a native oxide, or for any precursor on a layer. The Si₃N₄ slab isn't in its lowest form. The values here count from the slab as it was prepared, unless they say otherwise.", "definitions": "Energies are electronic ones, in eV, with no zero-point term. A binding energy, a top and a reaction energy count from the surface and the molecule apart, and are negative where they lie lower. A reaction's top is its highest saddle, or what stands in for one, and its products may lie higher still. Its barrier is that top above the whole molecule's bound state, as it's given. No barrier was searched between that state and the gas or a path's start, so the desorption barrier is taken as the binding's size. A reaction's values are those of the site where its path was followed, and its product may lie lower at another. A table of the fastest reaction's rates takes each method's own fastest at each temperature. But on a layer each reaction's way in from the gas was followed too, and gives the top where it's the harder step. A layer's loss counts from the intact layer, with any co-reactant apart. It's that of one of the better-held molecules, so a weaker one may go sooner, and the last ones later. A method that has no value for it is given r²SCAN+rVV10's in the fates. Those and the uptakes are a freshly dosed layer's, before any co-reactant. A star marks what is bound to the surface, and ·H a molecule or ligand that has taken up a hydrogen.", "rates": {"about": "Rates are by transition-state theory, from each named method's energies on r²SCAN+rVV10's structures, with a value for each temperature. The spread is the range of the methods' logarithms. rev-vdW-DF2 and optB88-vdW are close kin, so their agreement shows little. Gases are ideal, with their translation, rigid rotation, symmetry number and spin. Calculated vibrations are r²SCAN+rVV10's harmonic ones, of the whole molecule and of the surface's light atoms that it engages. A small imaginary one counts as real, and any under 50 cm⁻¹ is raised to that. Estimated vibrations come from a rule of ours, which turns a gas's rigid motions into soft vibrations and is fitted to calculated ones, so their prefactors are only typical ones. On 919 calculated states, most of them outside that fit, it misses the free energy's thermal part by 12% on average (about 13-fold in a rate at 280 °C), and by far more with bulky ligands, so it's shifted to match a like calculated state where there is one. For a bulky precursor that is bonded or reacting on an insulator's layer, that shift instead comes from fits of ours to how tightly its structure is held, made on about 4,000 calculated states. With each face left out in turn, they miss those states' thermal part by 5% on average (about threefold in a rate at 250 °C). They're less sure in the most crowded states, and at a top that is no saddle. On a conductor's layer the same fits are used, and are less sure, since they were made on insulators. They're corrected there by half of their mean miss on the clean face, for that precursor or else for others. Every site is taken to cover 0.2 nm², to match the calculated one, to ignore its neighbours and to trap each molecule that strikes it while it's empty. Desorption follows from that by detailed balance. “At once” marks a constant over kT/h, about 10¹³ s⁻¹, where this theory fails and no spread is given. A reaction's rate is how fast an unreacted site is converted for good, if that were its only reaction. A product can fall back until its by-product leaves, or until a further step uses it up, which is assumed to take a second. Only the time that a site spends unreacted is counted, so a rate can exceed that step's. A layer's group that leaves as a molecule counts as lost only once it's in the gas. An H atom that splits off an arriving molecule on a metal is assumed not to return. The rate includes the wait for a molecule, so it can't exceed the collisions, and methods that all reach that limit may still differ on the barrier. Tunnelling, other conformers and a weakly bound molecule's free gliding are left out, so the spread isn't the whole error. These are single steps on an ideal face, and not rates of growth.", "celsius": [150, 250, 350], "pressures_Pa": {"precursor": 10, "inhibitor": 100, "co-reactant": 100}}, "surfaces": {"Ru(0001)": {"is": "bare Ru(0001)", "work_function_eV": {"r²SCAN+rVV10": 5.15}}, "Si₃N₄": {"is": "amorphous Si₃N₄ with 4.3 NH₂ and 4.3 NH per nm²", "note": "This is one patch of 1.2 nm² of one glass, whose sites differ from each other and from other patches'. Its top has tetrahedra that share an edge, which may be unusually reactive.", "slab's_band_edges_from_the_vacuum_eV": {"r²SCAN+rVV10": {"highest_filled": -4.53, "lowest_empty": -0.76}, "HSE06-D3(BJ)": {"highest_filled": -5.15, "lowest_empty": -0.75}}}}, "precursor_on_the_clean_surfaces": {"Ru(0001)": {"cell": "1.01 nm², 64 atoms before the gas, 3×3 k-points and 510 eV", "doubts": ["Some of these results are doubtful; see the notes after them."], "whole_molecule": {"held_by": "3 bonds between its Ti and the face's Ru and 3 bonds between its N and the face's Ru", "shortest_distances_Å": {"its Ti to the face's Ru": 2.76, "its N to the face's Ru": 2.16}, "its_most_stretched_bond": "Ti–N, by 8%", "bader_charge_of_the_bound_molecule_e": -0.11, "binding_energy_eV": {"r²SCAN+rVV10": -3.74, "rev-vdW-DF2": -3.02, "optB88-vdW": -2.98, "spread": "0.76 eV (20%)"}, "vibrations": "calculated", "desorption": {"log10_prefactor_per_second_at_250_C": 23.8, "log10_rate_constant_per_second": {"r²SCAN+rVV10": [-20.6, -12.1, -6.3], "rev-vdW-DF2": [-12.0, -5.1, -0.5], "optB88-vdW": [-11.5, -4.8, -0.2], "spread": [9.1, 7.3, 6.1]}}}, "fastest_reaction_by_r²SCAN+rVV10_at_250_C": {"equation": "Ti(NMe₂)₄ → C₈H₂₃N₄Ti* + H*, by C–H scission", "doubts": ["Some of these results are doubtful; see the notes after them."], "sort": "scission of one of its C–H bonds", "lengths_at_its_top_Å": {"C–H, parting": 1.52}, "bader_charge_of_the_gas's_atoms_at_its_end_e": -0.6, "barrier_eV": {"r²SCAN+rVV10": 0.39, "rev-vdW-DF2": 0.37, "optB88-vdW": 0.45, "spread": "0.08 eV (21%)"}, "top_eV": {"r²SCAN+rVV10": -3.35, "rev-vdW-DF2": -2.65, "optB88-vdW": -2.53, "spread": "0.82 eV (24%)"}, "reaction_energy_eV": {"r²SCAN+rVV10": -4.35, "rev-vdW-DF2": -3.58, "optB88-vdW": -3.42, "spread": "0.93 eV (21%)"}, "vibrations": "calculated", "log10_prefactor_per_second_at_250_C": 13.1, "notes_on_the_results": {"doubts": ["On its path the molecule comes near its periodic image, so the values include that contact."]}}, "log10_rate_of_the_fastest_reaction_per_site_per_second": {"r²SCAN+rVV10": [4.2, 4.2, 4.1], "rev-vdW-DF2": [4.2, 4.2, 4.1], "optB88-vdW": [4.2, 4.2, 4.1], "spread": [0.0, 0.0, 0.0]}, "other_reactions": [{"equation": "Ti(NMe₂)₄ → Ti(NMe₂)₃* + NMe₂*", "no_result": "DFT followed it, but its top, its product or its rate was unsound, so its values are left out. As calculated it wasn't clearly faster than those that are given, though it might be."}], "notes_on_the_results": {"doubts": ["The bound molecule comes within 3.0 Å of its periodic image, so its energy includes that contact."]}}, "Si₃N₄": {"cell": "1.16 nm², 105 atoms before the gas, 1×1 k-points and 510 eV", "whole_molecule": {"held_by": "1 hydrogen bond between its N and the face's H", "shortest_distances_Å": {"its N to the face's H": 2.11}, "bader_charge_of_the_bound_molecule_e": 0.01, "binding_energy_eV": {"r²SCAN+rVV10": -0.92, "rev-vdW-DF2": -0.82, "optB88-vdW": -1.13, "HSE06-D3(BJ)": -1.04, "ωB97M-V": -1.0, "spread": "0.31 eV (34%)"}, "vibrations": "calculated", "desorption": {"log10_prefactor_per_second_at_250_C": 18.4, "log10_rate_constant_per_second": {"r²SCAN+rVV10": [8.6, 10.5, 11.8], "rev-vdW-DF2": [11.5, 12.6], "optB88-vdW": [6.1, 8.5, 10.1], "HSE06-D3(BJ)": [7.2, 9.3, 10.8], "ωB97M-V": [7.7, 9.7, 11.1]}}}, "fastest_reaction_by_r²SCAN+rVV10_at_250_C": {"equation": "N–H* + Ti(NMe₂)₄ → N–Ti(NMe₂)₃* + HNMe₂", "sort": "exchange of its NMe₂ with the face's N–H", "lengths_at_its_top_Å": {"N–H, parting": 1.28, "H–N, forming": 1.3, "Ti–N, forming": 2.3}, "barrier_eV": {"r²SCAN+rVV10": 0.51, "rev-vdW-DF2": 0.55, "optB88-vdW": 0.54, "ωB97M-V": 0.66}, "top_eV": {"r²SCAN+rVV10": -0.4, "rev-vdW-DF2": -0.27, "optB88-vdW": -0.59, "HSE06-D3(BJ)": -0.48, "ωB97M-V": -0.34, "spread": "0.32 eV (80%)"}, "reaction_energy_with_the_by_product_in_the_gas_eV": {"r²SCAN+rVV10": -0.63, "rev-vdW-DF2": -0.52, "optB88-vdW": -0.76, "HSE06-D3(BJ)": -0.83, "ωB97M-V": -0.77, "spread": "0.31 eV (49%)"}, "the_same_with_the_product_settled_to_a_lower_form_which_the_rates_do_not_use_eV": {"r²SCAN+rVV10": -0.74, "rev-vdW-DF2": -0.64, "optB88-vdW": -0.87, "HSE06-D3(BJ)": -0.95, "ωB97M-V": -0.87, "spread": "0.31 eV (42%)"}, "desorption_barrier_of_the_by_product_eV": {"r²SCAN+rVV10": 0.23, "rev-vdW-DF2": 0.15, "optB88-vdW": 0.28, "HSE06-D3(BJ)": 0.11, "ωB97M-V": 0.18, "spread": "0.17 eV (74%)"}, "vibrations": "calculated", "log10_prefactor_per_second_at_250_C": 10.4}, "log10_rate_of_the_fastest_reaction_per_site_per_second": {"r²SCAN+rVV10": [0.9, 0.0, -0.7], "rev-vdW-DF2": [-0.7, -1.3, -1.7], "optB88-vdW": [3.1, 1.8, 0.9], "HSE06-D3(BJ)": [1.8, 0.7, -0.1], "ωB97M-V": [0.2, -0.7, -1.2], "spread": [3.8, 3.1, 2.6]}}}, "inhibitor_on_the_clean_surfaces": {"Ru(0001)": {"cell": "1.01 nm², 64 atoms before the gas, 3×3 k-points and 510 eV", "whole_molecule": {"held_by": "1 bond between its N and the face's Ru", "shortest_distances_Å": {"its N to the face's Ru": 2.35}, "its_most_stretched_bond": "Si–N, by 5%", "bader_charge_of_the_bound_molecule_e": 0.03, "binding_energy_eV": {"r²SCAN+rVV10": -1.45, "rev-vdW-DF2": -1.1, "optB88-vdW": -1.15, "spread": "0.35 eV (24%)"}, "vibrations": "calculated", "desorption": {"log10_prefactor_per_second_at_250_C": 18.7, "log10_rate_constant_per_second": {"r²SCAN+rVV10": [1.7, 5.0, 7.2], "rev-vdW-DF2": [5.9, 8.4, 10.0], "optB88-vdW": [5.3, 7.9, 9.6], "spread": [4.2, 3.4, 2.8]}}}, "fastest_reaction_by_r²SCAN+rVV10_at_250_C": {"equation": "SiMe₃(NMe₂) → C₅H₁₄NSi* + H*, by C–H scission", "doubts": ["Some of these results are doubtful; see the notes after them."], "sort": "scission of one of its C–H bonds", "lengths_at_its_top_Å": {"C–H, parting": 1.45}, "bader_charge_of_the_gas's_atoms_at_its_end_e": -0.6, "barrier_eV": {"r²SCAN+rVV10": 0.3, "rev-vdW-DF2": 0.34, "optB88-vdW": 0.47, "spread": "0.17 eV (57%)"}, "top_eV": {"r²SCAN+rVV10": -1.16, "rev-vdW-DF2": -0.77, "optB88-vdW": -0.69, "spread": "0.47 eV (41%)"}, "reaction_energy_eV": {"r²SCAN+rVV10": -2.25, "rev-vdW-DF2": -1.81, "optB88-vdW": -1.68, "spread": "0.57 eV (25%)"}, "vibrations": "calculated", "log10_prefactor_per_second_at_250_C": 12.0, "notes_on_the_results": {"doubts": ["Its reaction energy is that of a lower form of the product, to which no way was calculated."]}}, "log10_rate_of_the_fastest_reaction_per_site_per_second": {"r²SCAN+rVV10": [5.4, 5.3, 5.3], "rev-vdW-DF2": [5.4, 5.3, 5.1], "optB88-vdW": [5.4, 5.2, 4.7], "spread": [0.0, 0.1, 0.6]}, "other_reactions": [{"equation": "SiMe₃(NMe₂) → SiMe₃* + NMe₂*", "doubts": ["Some of these results are doubtful; see the notes after them."], "r²SCAN+rVV10": {"reaction_energy_eV": -2.14}, "notes_on_the_results": {"doubts": ["No path was found.", "On its path the molecule comes near its periodic image, so the values include that contact.", "Its reaction energy is that of a lower form of the product, to which no way was calculated."]}}]}, "Si₃N₄": {"cell": "1.16 nm², 105 atoms before the gas, 1×1 k-points and 510 eV", "whole_molecule": {"held_by": "1 hydrogen bond between its N and the face's H", "shortest_distances_Å": {"its N to the face's H": 2.12}, "bader_charge_of_the_bound_molecule_e": 0.01, "binding_energy_eV": {"r²SCAN+rVV10": -0.71, "rev-vdW-DF2": -0.63, "optB88-vdW": -0.85, "HSE06-D3(BJ)": -0.76, "ωB97M-V": -0.79, "spread": "0.22 eV (31%)"}, "vibrations": "calculated", "desorption": {"log10_prefactor_per_second_at_250_C": 17.7, "log10_rate_constant_per_second": {"r²SCAN+rVV10": [10.6, 12.0, 12.9], "rev-vdW-DF2": [11.5, 12.8, "at once"], "optB88-vdW": [9.0, 10.7, 11.8], "HSE06-D3(BJ)": [10.0, 11.5, 12.5], "ωB97M-V": [9.7, 11.3, 12.3], "spread": [2.5, 2.1, null]}}}, "fastest_reaction_by_r²SCAN+rVV10_at_250_C": {"equation": "N–H* + SiMe₃(NMe₂) → N–SiMe₃* + HNMe₂", "sort": "exchange of its NMe₂ with the face's N–H", "lengths_at_its_top_Å": {"N–H, parting": 1.58, "H–N, forming": 1.1, "Si–N, forming": 2.41}, "barrier_eV": {"r²SCAN+rVV10": 1.38, "rev-vdW-DF2": 1.32, "optB88-vdW": 1.37, "HSE06-D3(BJ)": 1.37, "ωB97M-V": 1.45, "spread": "0.13 eV (9%)"}, "top_eV": {"r²SCAN+rVV10": 0.67, "rev-vdW-DF2": 0.69, "optB88-vdW": 0.52, "HSE06-D3(BJ)": 0.61, "ωB97M-V": 0.66, "spread": "0.17 eV (25%)"}, "reaction_energy_with_the_by_product_in_the_gas_eV": {"r²SCAN+rVV10": -0.42, "rev-vdW-DF2": -0.34, "optB88-vdW": -0.43, "HSE06-D3(BJ)": -0.54, "ωB97M-V": -0.44, "spread": "0.20 eV (48%)"}, "desorption_barrier_of_the_by_product_eV": {"r²SCAN+rVV10": 0.5, "rev-vdW-DF2": 0.45, "optB88-vdW": 0.59, "HSE06-D3(BJ)": 0.53, "ωB97M-V": 0.55, "spread": "0.14 eV (28%)"}, "vibrations": "calculated", "log10_prefactor_per_second_at_250_C": 11.4}, "log10_rate_of_the_fastest_reaction_per_site_per_second": {"r²SCAN+rVV10": [-9.9, -8.2, -7.1], "rev-vdW-DF2": [-10.1, -8.4, -7.2], "optB88-vdW": [-8.0, -6.8, -5.9], "HSE06-D3(BJ)": [-9.2, -7.7, -6.6], "ωB97M-V": [-7.0]}}}, "inhibitor_layers": {"Ru(0001)": {"form": "a layer of SiC₅H₁₄N from SiMe₃(NMe₂), held by C–Ru and N–Ru bonds (SiMe₃(NMe₂) → SiC₅H₁₄N* + ½ H₂)", "molecules_in_the_cell": 3, "molecules_per_nm2": 1.9, "height_Å": 5.4, "bonds_to_the_face": {"C–Ru": {"for_each_molecule": 3.0, "mean_Å": 2.33}, "N–Ru": {"for_each_molecule": 1.0, "mean_Å": 2.34}}, "share_of_the_face_hidden_from_above": 0.8, "widest_opening_from_above_Å": 1.8, "widest_opening_with_one_missing_Å": 7.6, "energy_of_adding_the_first_eV": {"r²SCAN+rVV10": -1.65, "rev-vdW-DF2": -1.35, "optB88-vdW": -1.29, "spread": "0.36 eV (22%)"}, "loss_by_heat": {"equation": "C₅H₁₄NSi* → CH₂* + C₄H₁₂NSi*", "doubts": ["Only the scission of one of each molecule's Si–C bonds was searched. Its other bonds may part far sooner.", "Some of these results are doubtful; see the notes after them."], "top_eV": {"r²SCAN+rVV10": 0.25, "rev-vdW-DF2": 0.23, "optB88-vdW": 0.3, "spread": "0.07 eV (28%)"}, "reaction_energy_eV": {"r²SCAN+rVV10": -0.73, "rev-vdW-DF2": -0.68, "optB88-vdW": -0.59, "spread": "0.14 eV (19%)"}, "vibrations": "calculated and estimated", "log10_rate_of_crossing_its_top_per_molecule_per_second": {"r²SCAN+rVV10": [10.1, 10.6, 11.0], "rev-vdW-DF2": [10.3, 10.8, 11.1], "optB88-vdW": [9.4, 10.1, 10.5], "spread": [0.9, 0.7, 0.6]}, "notes_on_the_results": {"doubts": ["By r²SCAN+rVV10 at 250 °C its product mostly falls back, so its rate of crossing is an upper limit on its decomposing by this path.", "Another proposed path, which might be lower, came to nothing in DFT.", "In C₅H₁₄NSi* → CH₂* + C₄H₁₂NSi* nothing was followed to the gas. Its products were reached by no joined path, and may still lie far above their lowest places. So the molecule may decompose nearly as fast as it crosses that top.", "Its reaction energy is that of a lower form of the product, to which no way was calculated."]}}, "loss_by_H₂O": {"equation": "C₅H₁₄NSi* + H₂O → SiMe₃(NMe₂) + OH*", "doubts": ["Some of these results are doubtful; see the notes after them."], "top_eV": {"r²SCAN+rVV10": 0.43, "rev-vdW-DF2": 0.57, "optB88-vdW": 0.48, "spread": "0.14 eV (33%)"}, "reaction_energy_with_the_by_product_in_the_gas_eV": {"r²SCAN+rVV10": 0.86, "rev-vdW-DF2": 0.68, "optB88-vdW": 0.64, "spread": "0.22 eV (26%)"}, "the_same_with_the_product_settled_to_a_lower_form_which_the_rates_do_not_use_eV": {"r²SCAN+rVV10": 0.73, "rev-vdW-DF2": 0.61, "optB88-vdW": 0.6, "spread": "0.13 eV (18%)"}, "vibrations": "calculated", "log10_rate_per_molecule_per_second": {"r²SCAN+rVV10": [-1.7, -0.8, -0.2], "rev-vdW-DF2": [-3.2, -2.1, -1.3], "optB88-vdW": [-2.2, -1.3, -0.6], "spread": [1.5, 1.3, 1.1]}, "notes_on_the_results": {"doubts": ["The layer is crowded, in that its weakest molecule gains 0.4 eV less than a lone one in r²SCAN+rVV10. Any one molecule's loss can relieve that, so a fast loss may only thin the layer."]}}}, "Si₃N₄": {"no_layer": "No layer was built, since by r²SCAN+rVV10 the whole molecule leaves within a second even at 100 °C, and no reaction that was found would leave a lasting product within an hour at 1 kPa and up to 400 °C."}}, "precursor_on_a_full_layer": {"Ru(0001)": {"note": "These take the layer as given, though r²SCAN+rVV10 doesn't show it to stay at 150 or 250 or 350 °C.", "cell": "1.57 nm², with 163 atoms in the slab and its layer, 2×2 k-points and a cutoff of 510 eV", "whole_molecule": {"held_by": "no bond or hydrogen bond, going by distances", "shortest_distances_Å": {"its H to an inhibitor's H": 2.19}, "height_of_its_Ti_above_the_undisturbed_layer's_highest_heavy_atom_Å": 2.7, "bader_charge_of_the_bound_molecule_e": 0.01, "binding_energy_eV": {"r²SCAN+rVV10": -0.69, "rev-vdW-DF2": -0.58, "optB88-vdW": -0.84, "spread": "0.26 eV (38%)"}, "vibrations": "estimated", "desorption": {"log10_rate_constant_per_second": {"r²SCAN+rVV10": [12.0, "at once", "at once"], "rev-vdW-DF2": ["at once", "at once", "at once"], "optB88-vdW": [10.1, 11.8, 12.9]}}}, "fastest_reaction_by_r²SCAN+rVV10_at_250_C": {"equation": "Ti(NMe₂)₄ → C₈H₂₃N₄Ti* + H*, by C–H scission", "doubts": ["Some of these results are doubtful; see the notes after them."], "sort": "scission of one of its C–H bonds", "lengths_at_its_top_Å": {"C–H, parting": 1.62}, "vibrations": "estimated", "log10_prefactor_per_second_at_250_C": 10.5, "notes_on_the_results": {"doubts": ["By r²SCAN+rVV10 at 250 °C its H could return within a second, so its rate holds only if that H is carried off.", "The search moved inhibitors by up to 2.9 Å across the face, and the energies include that. No barrier to those moves was calculated, so the layer may block more than this shows."]}}, "other_reactions": [{"equation": "Ti(NMe₂)₄ → Ti(NMe₂)₃* + NMe₂*", "doubts": ["Some of these results are doubtful; see the notes after them."], "notes_on_the_results": {"doubts": ["At 250 °C its product mostly falls back.", "Its saddle wasn't followed down to the reactants and the products.", "The search moved inhibitors by up to 6.0 Å across the face, and the energies include that. No barrier to those moves was calculated, so the layer may block more than this shows."]}}]}}, "precursor_on_a_layer_with_one_molecule_missing": {"Ru(0001)": {"note": "These take the layer as given, though r²SCAN+rVV10 doesn't show it to stay at 150 or 250 or 350 °C.", "cell": "1.57 nm², with 142 atoms in the slab and its layer, 2×2 k-points and a cutoff of 510 eV", "doubts": ["Some of these results are doubtful; see the notes after them."], "not_searched": ["No further reaction was searched, since in the learned potential the precursor reacts freely with the face itself."], "whole_molecule": {"held_by": "bonding of its Ti to the face's Ru and bonding of its N to the face's Ru", "shortest_distances_Å": {"its Ti to the face's Ru": 2.71, "its N to the face's Ru": 2.17}, "height_of_its_Ti_above_the_undisturbed_layer's_highest_heavy_atom_Å": -2.2, "bader_charge_of_the_bound_molecule_e": -0.12, "binding_energy_eV": {"r²SCAN+rVV10": -2.79, "rev-vdW-DF2": -2.18, "optB88-vdW": -2.31, "spread": "0.61 eV (22%)"}, "vibrations": "estimated", "desorption": {"log10_prefactor_per_second_at_250_C": 24.2, "log10_rate_constant_per_second": {"r²SCAN+rVV10": [-8.4, -2.2, 2.0], "rev-vdW-DF2": [-1.1, 3.8, 7.0], "optB88-vdW": [-2.6, 2.5, 6.0], "spread": [7.3, 6.0, 5.0]}}}, "fastest_reaction_by_r²SCAN+rVV10_at_250_C": {"equation": "Ti(NMe₂)₄ → C₈H₂₃N₄Ti* + H*, by C–H scission", "doubts": ["Some of these results are doubtful; see the notes after them."], "sort": "scission of one of its C–H bonds", "lengths_at_its_top_Å": {"C–H, parting": 1.51}, "barrier_eV": {"r²SCAN+rVV10": 0.48, "rev-vdW-DF2": 0.43, "optB88-vdW": 0.54, "spread": "0.11 eV (23%)"}, "top_eV": {"r²SCAN+rVV10": -2.32, "rev-vdW-DF2": -1.75, "optB88-vdW": -1.77, "spread": "0.57 eV (25%)"}, "reaction_energy_eV": {"r²SCAN+rVV10": -3.36, "rev-vdW-DF2": -2.68, "optB88-vdW": -2.69, "spread": "0.68 eV (20%)"}, "vibrations": "estimated", "log10_prefactor_per_second_at_250_C": 13.3, "notes_on_the_results": {"doubts": ["Its saddle wasn't followed down to the reactants and the products.", "The search moved inhibitors by up to 2.9 Å across the face, and the energies include that. No barrier to those moves was calculated, so the layer may block more than this shows."]}}, "log10_rate_of_the_fastest_reaction_per_site_per_second": {"r²SCAN+rVV10": [4.2, 4.2, 4.1], "rev-vdW-DF2": [4.2, 4.2, 4.1], "optB88-vdW": [4.2, 4.2, 4.1], "spread": [0.0, 0.0, 0.0]}, "notes_on_the_results": {"doubts": ["The search moved inhibitors by up to 2.9 Å across the face, and the energies include that. No barrier to those moves was calculated, so the layer may block more than this shows."]}}}, "comparison": {"about": "These are calculated steps on ideal slabs, and no forecast of whether or where a film grows, even where the methods agree. A rule that we built on such steps called 22 of 50 published cases of selective deposition rightly (44%), where always saying “no selectivity” gets 25. What follows comes from the same states as the rates above. The precursor's uptake is how often an empty site gains it for at least a second. Where the bound molecule stays that long, every collision is assumed to count, less any that a calculated saddle before that state turns back. Otherwise it's the collisions times the chance of its likeliest reaction that leaves its central atom there. It has a range where a product can fall back or carry that atom off, or where the whole molecule, if it ignored its neighbours, would fill most sites but leaves within a second, as the further step that uses that state up takes a second or no time. Where r²SCAN+rVV10 has a by-product leave within that second, its calculated exit is the further step, and gives no range. By our own criterion the inhibitor stays where a lone molecule takes the layer's form within 100 s at 100 Pa, and then can't return to the gas within a second. A form that loses an H to a metal, or an acidic one to a bare metallic nitride's N or a metal's adsorbed O (whose hop to the metal is assumed), stays instead unless it's over 0.2 eV uphill in free energy, with that H adsorbed or gone as H₂ at 0.1 Pa, and always where we lack the H's energy. The layer is then taken to be complete, unless heat removes one of its molecules, or takes one over the top of a scission on a metal (other than a β hydrogen's), within a second, which may only thin it, and the precursor then has no rate. Nor has it where a form that wouldn't last crosses such a top, or loses one of two fragments other than H, sooner than it returns to the gas. Otherwise, where no form stays the surface is taken to be clean, though a few molecules may still break there, and where only another form does, whose layer wasn't calculated, the precursor has no rate. A layer is full by our own cut-off on what a further molecule gains, and a missing molecule's site is as it was before the inhibitor came. Further bonds, cross-links and reactions of a molecule's leftover ligands are left out, and only a few sorts of loss were searched. A form that has given off a by-product is assumed not to return, though on a hydroxylated oxide it might, by taking a neighbouring OH's proton.", "the_inhibitor's_fate": {"Ru(0001)": {"note": "These leave out a possible way of decomposing, which wasn't searched.", "r²SCAN+rVV10": ["thins or decomposes", "thins or decomposes", "thins or decomposes"], "rev-vdW-DF2": ["thins or decomposes", "thins or decomposes", "thins or decomposes"], "optB88-vdW": ["thins or decomposes", "thins or decomposes", "thins or decomposes"]}, "Si₃N₄": {"r²SCAN+rVV10": ["reacts too slowly to stay", "reacts too slowly to stay", "reacts too slowly to stay"], "rev-vdW-DF2": ["reacts too slowly to stay", "reacts too slowly to stay", "reacts too slowly to stay"], "optB88-vdW": ["reacts too slowly to stay", "reacts too slowly to stay", "reacts too slowly to stay"], "HSE06-D3(BJ)": ["reacts too slowly to stay", "reacts too slowly to stay", "reacts too slowly to stay"], "ωB97M-V": ["reacts too slowly to stay", "reacts too slowly to stay", "reacts too slowly to stay"]}}, "log10_of_the_precursor's_uptake_on_Ru(0001)_over_that_on_Si₃N₄": {"without the inhibitor": {"r²SCAN+rVV10": [3.3, 4.2, 4.8], "rev-vdW-DF2": [4.9, 5.5, 5.9], "optB88-vdW": [1.1, 2.4, 3.3], "spread": [3.8, 3.1, 2.6]}}, "at_250_C": {"the inhibitor": "By r²SCAN+rVV10, on Ru(0001) the inhibitor thins or decomposes, and on Si₃N₄ it reacts too slowly to stay. On Ru(0001) heat breaks up a better-held molecule of the layer in very roughly 10^-11 s (C₅H₁₄NSi* → CH₂* + C₄H₁₂NSi*, -0.7 eV), though its fragments may rejoin. What that leaves can differ from the calculated gap. On Ru(0001) H₂O removes a better-held molecule of the layer in about 10^1 s (C₅H₁₄NSi* + H₂O → SiMe₃(NMe₂) + OH*, +0.9 eV), which may only thin it, as it's crowded. What that leaves can differ from the calculated gap.", "without the inhibitor": "By r²SCAN+rVV10, on Ru(0001) the precursor binds by 3.7 eV and stays, and is assumed to be taken up at every collision, which is an upper limit, as any barrier on its way in is left out. On Si₃N₄ the precursor is taken up by reacting (N–H* + Ti(NMe₂)₄ → N–Ti(NMe₂)₃* + HNMe₂), at about 10^0 s⁻¹. Its calculated uptake is at least tenfold faster on Ru(0001) by all 3 methods. It's over 1 s⁻¹ on both by optB88-vdW."}}, "run_times": {"about": "Measured hours of all the calculations that this pair draws on, most of which other records share. A card is a GPU.", "programs": ["dft", "dft", "PET-MAD-S 1.6.0", "simple-dftd3 1.7"], "r²SCAN+rVV10": {"core_hours": 1879.88}, "rev-vdW-DF2": {"core_hours": 168.5}, "optB88-vdW": {"core_hours": 182.25}, "HSE06-D3(BJ)": {"core_hours": 8.97, "card_hours": 0.03}, "ωB97M-V": {"core_hours": 17.16, "card_hours": 0.06}, "searches, and other runs": {"core_hours": 423.87, "card_hours": 0.17}}}